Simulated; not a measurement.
{"formula": "MgS2O7", "space_group": "P-1", "property": "point defect", "of": {"defect": "N on O's site", "site": ["O", "2i", 0.2175, 0.5245, 0.8624]}, "method": {"name": "HSE06 supercell at one k-point, with the atoms held where r²SCAN left them after a search in PBEsol, and corrected for its size", "program": "VASP 6.6.1, with our DFT code for the band gap and the permittivities, and pydefect 0.10.1 for the correction"}, "notes": ["Charges from +1 to −1 were calculated, in a supercell of 60 atoms whose images lie 9.6 Å apart. There, at one mean-value k-point, away from Γ, VASP relaxed eleven defect structures with PBEsol, and then, with r²SCAN, the best at each charge that the defect held. A relaxation stops, often at its first step in the second functional, once it is predicted to gain under 4 meV more in the first or 8 meV in the second, and that gain is counted. One that runs out of steps may have up to 50 meV left. The size correction (after Kumagai and Oba) uses a static permittivity of 3.8 to 5.1 by axis. Of three sites it is on the one that is lowest at a charge of −1, by 1.37 and 1.41 eV in PBEsol. Its other charges were started only there, and on another site its levels may differ. Of the seven sites that O has, only three were calculated.", "Only the nearest neighbours are listed, so longer bonds may be left out.", "The remaining notes are on the crystal's structure and ground state.", "The gap in r²SCAN is typically 20 to 30% too narrow, by our tests."], "caution": "Some of these results are doubtful; see the notes after them.", "values": {"host_band_gap_eV": 7.86, "stable_charges": [0, -1], "transition_levels": [{"charges": "0/-1", "above_valence_band_eV": 2.86, "below_conduction_band_eV": 5.0}]}, "structure": {"cell": {"a": 4.912, "b": 6.978, "c": 8.241, "alpha": 92.39, "beta": 94.72, "gamma": 105.92}, "sites": [["Mg", "1a", 0, 0, 0], ["Mg", "1h", 0.5, 0.5, 0.5], ["S", "2i", 0.0032, 0.6427, 0.2661], ["S", "2i", 0.3689, 0.7506, 0.811], ["O", "2i", 0.0885, 0.8072, 0.1643], ["O", "2i", 0.1597, 0.3208, 0.6034], ["O", "2i", 0.159, 0.8596, 0.8199], ["O", "2i", 0.2175, 0.5245, 0.8624], ["O", "2i", 0.2308, 0.5571, 0.3155], ["O", "2i", 0.3969, 0.1894, 0.0633], ["O", "2i", 0.4464, 0.7294, 0.6469]], "relaxed_in": "r²SCAN", "starting_structure": "a calculated one from the Materials Project"}, "ground_state": {"method": "r²SCAN", "program": "our DFT code", "energy_above_hull_meV_per_atom": 0, "magnetic_order": "none"}, "notes_on_the_results": {"notes": ["VASP then ran HSE06 on three of the defect's structures and on the perfect cell, with the atoms held. Those are the states that were stable in r²SCAN or might become so, and the hybrid hasn't tested any other charge. The valence-band top is the perfect cell's highest level, moved by r²SCAN's step from its k-point to the true top, and the gap of 7.9 eV is HSE06's by our DFT code.", "As the Fermi level rises through the gap, the defect's charge goes from 0 to −1. (0/−1) lies 2.86 eV above the valence-band top and 5.00 eV below the conduction-band bottom. No positive state was found to be stable in the gap.", "Counting from the valence-band top, the study from r²SCAN's energies, in the same gap, has (+1/0) at 0.17 eV; (0/−1) at 2.99 eV.", "At a charge of −1, it has 2 S at 1.57 Å, where O had 2 S at 1.64 Å. At a charge of 0, with one unpaired electron and 68% of the atoms' spin on one N, it has 2 S at 1.66 Å, where O had 2 S at 1.64 Å.", "HSE06 often makes so wide a gap too narrow, by a few tenths of an eV or, in the widest, by over 2 eV, so levels may lie further from one edge or both than is given, and one just inside the true gap may be missed."], "on_the_method": {"known_error": "Only two deep acceptors' levels were checked, which were 0.06 and 0.13 eV deeper than measured."}}, "run_times": {"this_property": ["Our DFT code, r²SCAN single point (20 atoms, 40 k-points): 12 s on 4 vCPUs (Intel Xeon 6975P-C).", "Our DFT code, HSE06 single point (20 atoms, 24 k-points): 55 s on 16 vCPUs (Intel Xeon).", "Our DFT code, r²SCAN single point with band energies (20 atoms, 72 k-points, bands at 4 k-points): 14 s on 4 vCPUs (AMD EPYC 9R45).", "Our DFT code, r²SCAN DFPT Γ-point phonons, permittivity and Born charges with their ground state (20 atoms, 40 k-points, further k-points of its own for the field's response): 4 s on one H100 GPU.", "pydefect, finite-size charge corrections, 12 runs: 1 to 2 s each on 4 vCPUs, summing to 22 s.", "Its runs, timed or not, include those on the perfect crystal, and the semilocal search for the defect's structures."]}}